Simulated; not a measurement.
{"formula": "NaTlZnCl4", "space_group": "P2_1/m", "property": "electric field gradients and quadrupole couplings", "method": {"name": "r²SCAN+rVV10", "program": "dft", "known_error": "In our tests on 74 crystals, 83 quadrupole couplings of various elements lay typically 10% from the measured ones, and within 25% four times in five, though small ones can be far off."}, "notes": ["The gradients are for atoms at rest. Vzz is the tensor's principal value of largest size. A coupling is the size of eQVzz/h, for the isotope's tabulated quadrupole moment Q (Stone, IAEA, INDC(NDS)-0833, 2021). A site's number counts its element's sites in the structure's order.", "Spin–orbit coupling is left out, which can move the gradients at and beside Tl. In our tests it moved some heavy elements' by next to nothing, and Bi's in Bi₂Se₃ by over half.", "We haven't compared a gradient at Tl with measurement, so the known error doesn't cover it.", "The remaining notes are on the crystal's structure and ground state.", "Without spin–orbit coupling, the gap in r²SCAN+rVV10 of a halide of Tl or Pb is typically about 10% too narrow.", "With spin–orbit coupling a gap in r²SCAN+rVV10 is usually too narrow, so it needn't be nearer the real one than the gap without."], "values": {"sites": {"Na": {"Vzz_1e21_V_per_m2": -0.49, "asymmetry": 0.61, "isotope": "23Na", "quadrupole_coupling_size_MHz": 1.22, "highest_NQR_line_MHz": 0.648}, "Tl": {"Vzz_1e21_V_per_m2": -6.65, "asymmetry": 0.01}, "Zn": {"Vzz_1e21_V_per_m2": 1.2, "asymmetry": 0.74, "isotope": "67Zn", "quadrupole_coupling_size_MHz": 3.55, "highest_NQR_line_MHz": 0.98}, "Cl1": {"Vzz_1e21_V_per_m2": 11.8, "asymmetry": 0.1, "Vzz_axis": "towards a neighbouring Zn", "isotope": "35Cl", "quadrupole_coupling_size_MHz": 23.3, "highest_NQR_line_MHz": 11.6}, "Cl2": {"Vzz_1e21_V_per_m2": 10.5, "asymmetry": 0.01, "Vzz_axis": "towards a neighbouring Zn", "isotope": "35Cl", "quadrupole_coupling_size_MHz": 20.6, "highest_NQR_line_MHz": 10.3}, "Cl3": {"Vzz_1e21_V_per_m2": 7.38, "asymmetry": 0.15, "Vzz_axis": "towards a neighbouring Zn", "isotope": "35Cl", "quadrupole_coupling_size_MHz": 14.6, "highest_NQR_line_MHz": 7.31}}}, "structure": {"cell": {"a": 6.572, "b": 6.839, "c": 8.453, "beta": 108.01}, "sites": [["Na", "2e", 0.2236, 0.25, 0.0569], ["Tl", "2e", 0.2446, 0.25, 0.5606], ["Zn", "2e", 0.7748, 0.25, 0.178], ["Cl", "2e", 0.551, 0.25, 0.9171], ["Cl", "2e", 0.5897, 0.25, 0.3622], ["Cl", "4f", -0.0069, 0.4954, 0.7785]], "relaxed_in": "r²SCAN+rVV10", "starting_structure": "a calculated one from the Alexandria database"}, "ground_state": {"method": "r²SCAN+rVV10", "program": "dft", "energy_above_hull_meV_per_atom": 20, "magnetic_order": "none"}, "notes_on_the_results": {"notes": ["By Löwdin's projections, Cl1's p orbital along the axis of Vzz holds 1.77 electrons, and the two across it 1.95 each on average; Cl2's p orbital along the axis of Vzz holds 1.78 electrons, and the two across it 1.92 each on average; Cl3's p orbital along the axis of Vzz holds 1.82 electrons, and the two across it 1.90 each on average. These counts move charge from anions to cations, so they compare only between sites with like neighbours, and to about 0.03 electron. In our tests an imbalance of under 0.2 electron followed the gradient poorly."]}, "run_times": {"this_property": ["r²SCAN+rVV10 single point with electric field gradients (14 atoms, 120 k-points): 12 s on 16 vCPUs (AMD EPYC).", "r²SCAN+rVV10 single point (14 atoms, 120 k-points): 15 s on 16 vCPUs (Intel Xeon).", "Together these used 7.2 vCPU-minutes."]}}